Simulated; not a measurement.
{"formula": "LaY14Zr", "space_group": "P4/mmm", "property": "orbital make-up of the electronic states", "method": {"name": "r²SCAN, with Löwdin's projections of the states", "program": "our DFT code", "known_error": "In our tests on 61 crystals, our DFT code and VASP agreed within 0.05 eV on a centre and 1 point on a share nine times in ten, but another choice of orbitals often changes a share by 10 to 60% of itself, and typically moves a centre by 0.1 eV, or by 0.3 for an early metal's d and 0.7 for a metal's p."}, "notes": ["Our DFT code projects the states on free atoms' orbitals, made orthogonal by Löwdin's method, and our own script averages over energy, so counts and shares are approximate.", "The remaining notes are on the crystal's structure and ground state.", "r²SCAN can give a metal moments that are too large, or that the real one lacks, and can choose the wrong order."], "values": {"filled_shells": null, "shares_at_the_fermi_level_percent": null}, "structure": {"cell": {"a": 7.363, "c": 9.741}, "sites": [["La", "1a", 0, 0, 0], ["Y", "1b", 0, 0, 0.5], ["Y", "1d", 0.5, 0.5, 0.5], ["Y", "2e", 0, 0.5, 0.5], ["Y", "2f", 0, 0.5, 0], ["Y", "8r", 0.2565, 0.2565, 0.242], ["Zr", "1c", 0.5, 0.5, 0]], "relaxed_in": "r²SCAN", "starting_structure": "a calculated one from the Alexandria database"}, "ground_state": {"method": "r²SCAN", "program": "our DFT code", "energy_above_hull_meV_per_atom": 81, "magnetic_order": "antiferromagnetic"}, "notes_on_the_results": {"notes": ["A run for this analysis departs from the ground state's: the energy differs by over 25 meV per atom and a moment differs by 0.63 μB. So one of the two isn't converged, or they are in different states. For that reason its figures, which follow, don't count as the crystal's values. Filled states per atom, of the shells that this analysis covers, with their centre, and in brackets their mean energies around the 10% and the 90% mark: La 5d, 2.7 electrons at −0.97 eV (−2.06 to −0.19); La 4f, 0.1 electrons at −0.37 eV (−1.25 to −0.03); Y 4d, 2.0 electrons at −0.86 eV (−1.95 to −0.14); Zr 4d, 3.0 electrons at −0.76 eV (−1.77 to −0.14). Energies are from the Fermi level, and states are counted down to −12 eV, or −17 for La 5d, Y 4d and Zr 4d. A shell may have gaps between its marks, and a little weight in a distant band can pull either one far out. The d shells of La and Y are wide enough to take in part of their neighbours' states, so their counts can be too high. The f shell of La is empty in the free atom, so what is counted in it is mixed in from other states, and depends much on the projection.", "A run for this analysis departs from the ground state's: the energy differs by over 25 meV per atom and a moment differs by 0.63 μB. So one of the two isn't converged, or they are in different states. For that reason its figures, which follow, don't count as the crystal's values. States at the Fermi level, per eV and per atom of each element: La 5d 0.775, La 4f 0.150, Y 4d 0.883 and Zr 4d 1.350. So the states there are 5% La 5d, 1% La 4f, 74% Y 4d, 8% Zr 4d and 12% in other orbitals. The d shells of La and Y are wide enough to take in part of their neighbours' states, so their shares can be too high. All the states, of both spins, per eV and atom: 1.039 at the Fermi level. Below it they average 1.667 over 0.3 eV and 1.266 over 1.5 eV, and above it 1.519 and 1.563. Averaged over about 0.1 eV, the curve that gives those means has 1.610 at its own Fermi level, so the figures at the Fermi level depend much on how the states are smeared and sampled. Within 1.5 eV of the Fermi level, and averaged over about 0.1 eV, that density is highest (1.75) at −0.30 eV. It is lowest (0.93) at −1.30 eV."]}, "run_times": {"this_property": ["Our DFT code, r²SCAN single point with density of states, 4 runs (64 atoms, 196-point k-mesh for the density of states, spin-polarised): from 38 min (75 k-points) to 50 min (48 k-points) on 16 vCPUs (Intel Xeon), summing to 3.0 h."]}}